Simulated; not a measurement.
{"formula": "Sc4HfCu5", "space_group": "P4/mmm", "property": "relaxed structure and formation energy", "method": {"name": "r²SCAN", "program": "dft", "known_error": "On alloys and other crystals with few anions or none in our tests, it missed measured formation enthalpies by 0.05 eV per atom and volumes by 1.5% on average. Its competing phases and elements may have used any of our builds. Put on one zero, their energies agreed within 0.13 meV per atom in nine of ten, but about one magnetic run in fifty ended in another state."}, "notes": ["A learned potential took the relaxation's first steps, and DFT finished it. No distortion of lower symmetry was looked for, except any that an order of spins or orbitals brings, so the crystal may be unstable against one.", "The values with spin–orbit coupling rest on a further run, with no atom moved and the spins started along c. All the others leave it out.", "The hull is built from a list of measured and predicted phases of these elements, in the same method. Most of those were relaxed by a learned potential and then loosely by DFT, which in a few left the potential's cell as it was.", "In our tests the cohesive energies of 22 transition metals missed by 0.4 eV per atom on average, and a compound carries its elements' errors in proportion.", "The states at the Fermi level are averaged over about 0.1 eV.", "A label such as Sc1 counts that element's sites, in the structure's order.", "The formation energy is relative to hcp Sc (ferromagnetic in r²SCAN, unlike the real metal; the moments lower that metal by about 40 meV per Sc atom), hcp Hf and fcc Cu.", "Our list of phases has no other structure of this formula, so none was compared."], "caution": "Some of these results are doubtful; see the notes after them.", "structure": {"cell": {"a": 3.229, "c": 16.233}, "sites": [["Sc", "2g", 0, 0, 0.2007], ["Sc", "2g", 0, 0, 0.4001], ["Hf", "1a", 0, 0, 0], ["Cu", "1d", 0.5, 0.5, 0.5], ["Cu", "2h", 0.5, 0.5, 0.0966], ["Cu", "2h", 0.5, 0.5, 0.3008]], "relaxed_in": "r²SCAN", "before_relaxation": {"source": "a calculated one from the Alexandria database", "space_group": "P4/mmm", "cell": {"a": 3.23, "c": 16.52}, "sites": [["Sc", "2g", 0, 0, 0.2003], ["Sc", "2g", 0, 0, 0.3999], ["Hf", "1a", 0, 0, 0], ["Cu", "1d", 0.5, 0.5, 0.5], ["Cu", "2h", 0.5, 0.5, 0.0976], ["Cu", "2h", 0.5, 0.5, 0.3002]]}}, "values": {"formation_energy_eV_per_atom": -0.233, "energy_above_hull_meV_per_atom": 18, "cohesive_energy_eV_per_atom": 4.43, "band_gap_eV": 0.0, "states_at_fermi_level_per_eV_per_atom": 0.68, "unenhanced_sommerfeld_coefficient_mJ_per_K2_per_mol_of_atoms": 1.6, "density_g_per_cm3": 6.63, "volume_Å3_per_atom": 16.92, "magnetic_order": "ferromagnetic", "kind_of_order_is_decided_in_this_method": false, "net_moment_μB_per_formula_unit": 0.34, "formation_energy_with_spin_orbit_eV_per_atom": -0.234, "band_gap_with_spin_orbit_eV": 0.0, "states_at_fermi_level_with_spin_orbit_per_eV_per_atom": 0.68, "dimensions_of_bonding": 3, "is_polar": false, "nearest_neighbours_Å": {"Hf–Cu": 2.77, "Sc–Cu": 2.79}, "neighbours": {"Sc1": "8 Cu (4 at 2.80 and 4 at 2.84 Å), 5 Sc (4 at 3.23 and 1 at 3.24 Å) and 1 Hf at 3.26 Å", "Sc2": "8 Cu (4 at 2.79 and 4 at 2.80 Å) and 6 Sc (4 at 3.23 and 2 at 3.24 Å)", "Hf": "8 Cu at 2.77 Å, 4 Hf at 3.23 Å and 2 Sc at 3.26 Å", "Cu1": "8 Sc at 2.80 Å and 6 Cu at 3.23 Å", "Cu2": "4 Hf at 2.77 Å, 4 Sc at 2.84 Å and 6 Cu (1 at 3.14, 4 at 3.23 and 1 at 3.32 Å)", "Cu3": "8 Sc (4 at 2.79 and 4 at 2.80 Å) and 6 Cu (5 at 3.23 and 1 at 3.32 Å)"}, "lowest_mixture_of_other_formulas": [{"formula": "ScCu", "space_group": "Pm-3m", "share_of_atoms": 0.8, "formation_energy_eV_per_atom": -0.27, "structure_is_from": "the Materials Project"}, {"formula": "Hf7Cu10", "space_group": "Cmce", "share_of_atoms": 0.131, "formation_energy_eV_per_atom": -0.19, "structure_is_from": "the Materials Project"}, {"formula": "Hf2Cu", "space_group": "I4/mmm", "share_of_atoms": 0.069, "formation_energy_eV_per_atom": -0.153, "structure_is_from": "the Materials Project"}], "energy_above_that_mixture_meV_per_atom": 18}, "notes_on_the_results": {"notes": ["Another state ties with parallel spins, which are shown by convention.", "The magnetic order is undecided, since the lowest states are too close to rank with confidence. DFT often gives a metal weak moments that the real one lacks, so this one's may not be real."]}, "run_times": {"relaxation_and_ground_state": ["The learned potential PET-MAD, first guess at the structure, which DFT may not use (10 atoms): 13 s on 4 vCPUs (AMD EPYC).", "r²SCAN single point, 4 runs (10 atoms): from 12 s (288 k-points, light settings) to 36 s (484 k-points, spin-polarised) on 4 vCPUs (AMD EPYC), summing to 82 s.", "r²SCAN single point, 6 runs (20 atoms, spin-polarised): from 13 s to 33 s (both of those: 144 k-points, light settings) on 16 vCPUs (AMD EPYC), summing to 2.4 min.", "r²SCAN relaxation, 3 runs (spin-polarised, 4 steps): from 15 s (10 atoms, 256 k-points) to 38 s (20 atoms, 242 k-points) on 16 vCPUs (AMD EPYC), summing to 74 s.", "r²SCAN single point with band energies (10 atoms, 484 k-points, bands at 145 k-points, spin-polarised): 15 s on 16 vCPUs (AMD EPYC).", "r²SCAN single point with density of states (10 atoms, 100 k-points, 800-point k-mesh for the density of states, spin-polarised): 16 s on 16 vCPUs (AMD EPYC).", "r²SCAN+SOC single point with density of states (10 atoms, 100 k-points, 800-point k-mesh for the density of states): 24 s on 16 vCPUs (AMD EPYC).", "Together these used 79 vCPU-minutes."]}}